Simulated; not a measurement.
{"formula": "ScAuGe", "space_group": "F-43m", "property": "lattice thermal conductivity", "of": {"temperature_K": 300}, "method": {"name": "the phonons' Boltzmann equation with three-phonon, four-phonon and isotope scattering, and wave-like tunnelling between branches, on forces from r²SCAN", "program": "The DFT code, phono3py 4.13 and FourPhonon 1.3, with our own scripts for the force constants", "known_error": "In our test of r²SCAN near 300 K on 44 crystals that are bonded in three dimensions, it lay typically 13% above single crystals' measured values and 50% above polycrystals', and one in ten was off by a factor of 2."}, "notes": ["The conductivity is a mean over directions, for the perfect lattice as it is at 0 K, whether or not that survives to this temperature.", "The force constants were fitted to the forces in 78 randomly displaced supercells, with Born charges found by perturbation theory with r²SCAN.", "The strongest bonds set the cubic forces' share, which says little of a loosely held atom.", "The carriers' medians are weighted by the heat that each mode carries, and that of the free path needn't be the product of the other two. These medians follow whichever modes still carry the heat, so more scattering can raise them.", "Branches are counted from the lowest at each wavevector.", "The phonons' mesh has 4,913 wavevectors, and a listed mode's share of the heat is that of all its equivalent wavevectors together. The modes nearest Γ also stand for the longer waves that the mesh misses, so their shares, and those of the lowest frequencies, depend on the mesh.", "Tunnelling between branches is in the conductivity, and is left out of the shares of the heat and of the medians.", "The grains' walls are taken to scatter every phonon.", "The crystal is taken as perfectly ordered, and any mixing of its elements on one kind of site, as in a solid solution, would usually lower the conductivity, and greatly if their masses differ widely.", "Wavevectors q are in the reciprocal axes of the conventional cell.", "The values leave out spin–orbit coupling.", "The remaining notes are on the crystal's structure and ground state.", "In an intermetallic compound, boride, carbide or silicide of a transition metal, the gap in r²SCAN can be too wide as well as too narrow.", "With spin–orbit coupling a gap in r²SCAN is usually too narrow, so it needn't be nearer the real one than the gap without."], "caution": "The crystal's structure or ground state is in some doubt; see the notes after the results.", "structure": {"cell": {"a": 6.234}, "sites": [["Sc", "4a", 0, 0, 0], ["Au", "4c", 0.25, 0.25, 0.25], ["Ge", "4b", 0.5, 0.5, 0.5]], "relaxed_in": "r²SCAN", "starting_structure": "a calculated one from the Materials Project"}, "values": {"conductivity_W_per_m_K": 14, "isotopically_pure_conductivity_W_per_m_K": 14, "conductivity_in_100_nm_grains_W_per_m_K": 5.3, "frequency_below_which_heat_is_carried_in_100_nm_grains_cm-1": {"50%": 52, "90%": 95}, "percent_of_heat_by_the_lowest_three_branches_in_100_nm_grains": 92, "lattice_thermal_diffusivity_mm2_per_s": 7.4, "isochoric_heat_capacity_MJ_per_m3_K": 1.94, "heat_carriers": {"median_free_path_nm": 210, "median_speed_km_per_s": 2.2, "median_lifetime_ps": 100, "percent_of_heat_capacity_that_carries_half_the_heat": 0.98}, "frequency_below_which_heat_is_carried_cm-1": {"50%": 43, "90%": 68}, "percent_of_heat_by_frequency_cm-1": {"0 to 30": 29, "30 to 40": 17, "40 to 50": 26, "50 to 60": 13, "60 to 70": 6, "70 to 80": 3, "80 to 90": 1, "over 90": 4}, "percent_of_heat_by_branch": {"1": 37, "2": 23, "3": 37, "4": 0, "5": 0, "6": 0, "7 to 9": 2}, "modes_that_carry_the_most_heat": [{"branch": 3, "at": "q = (2/17, 0, 0)", "equivalent_wavevectors": 6, "frequency_cm-1": 26, "speed_km_per_s": 4.0, "lifetime_ps": 480, "percent_of_heat": 7.8}, {"branch": 3, "at": "q = (3/17, 1/17, 1/17)", "equivalent_wavevectors": 24, "frequency_cm-1": 45, "speed_km_per_s": 4.0, "lifetime_ps": 140, "percent_of_heat": 6.9}, {"branch": 3, "at": "q = (1/17, 1/17, 1/17)", "equivalent_wavevectors": 8, "frequency_cm-1": 26, "speed_km_per_s": 4.6, "lifetime_ps": 200, "percent_of_heat": 6.1}, {"branch": 3, "at": "q = (2/17, 2/17, 0)", "equivalent_wavevectors": 12, "frequency_cm-1": 39, "speed_km_per_s": 4.1, "lifetime_ps": 120, "percent_of_heat": 3.4}, {"branch": 1, "at": "q = (5/17, 3/17, 1/17)", "equivalent_wavevectors": 48, "frequency_cm-1": 35, "speed_km_per_s": 2.0, "lifetime_ps": 120, "percent_of_heat": 2.7}, {"branch": 3, "at": "q = (4/17, 0, 0)", "equivalent_wavevectors": 6, "frequency_cm-1": 50, "speed_km_per_s": 3.6, "lifetime_ps": 250, "percent_of_heat": 2.3}, {"branch": 1, "at": "q = (3/17, 1/17, 1/17)", "equivalent_wavevectors": 24, "frequency_cm-1": 23, "speed_km_per_s": 2.4, "lifetime_ps": 130, "percent_of_heat": 2.2}, {"branch": 1, "at": "q = (6/17, 4/17, 2/17)", "equivalent_wavevectors": 48, "frequency_cm-1": 43, "speed_km_per_s": 1.8, "lifetime_ps": 110, "percent_of_heat": 1.8}], "heat_capacity_weighted_anharmonic_linewidth_percent_of_frequency": 0.94, "cubic_forces_at_classical_thermal_displacements_percent_of_harmonic": 16, "four_phonon_percent_of_heat_carrying_phonons_scattering": 8, "tunnelling_percent_of_conductivity": 1}, "ground_state": {"method": "r²SCAN", "program": "dft", "energy_above_hull_meV_per_atom": 11, "magnetic_order": "none"}, "notes_on_the_results": {"notes": ["The conductivity would be 9% higher without four-phonon scattering, and 2% lower in the relaxation-time approximation.", "Our own correction for the longest sound waves, which phono3py's mesh samples poorly, gives 10% of the conductivity.", "By the fitted force constants, the lowest optical mode at Γ is 163 cm⁻¹, with 72% of its kinetic energy on Ge and 28% on Au; and the lowest mode of the waves that double the cell, at L, is 61 cm⁻¹, moving the atoms mostly across the wavevector, with 80% of its kinetic energy on Au and 10% on Sc. A mode can be low because its atoms are heavy, so these shares needn't show which atom is held most loosely.", "A separate calculation of its harmonic spectrum, by frozen waves, found no imaginary mode at its own wavevectors.", "The remaining notes are on the crystal's structure and ground state.", "The crystal lies 11 meV per atom above another structure of this formula, a measured one (COD 1510169) in space group P6_3mc."]}, "run_times": {"this_property": ["Drawing of randomly displaced supercells: 1 s on 4 vCPUs (AMD EPYC).", "r²SCAN single point, 82 runs: from 9 s (18 atoms, 48 k-points) to 52 s (30 atoms, 80 k-points) on 16 vCPUs, summing to 27 min.", "r²SCAN DFPT permittivity and Born charges with their ground state (3 atoms, 7×7×7 k-mesh, further k-points of its own for the field's response): 17 s on 4 vCPUs (AMD EPYC).", "phono3py and FourPhonon, phonon Boltzmann transport with three-phonon scattering and randomly sampled four-phonon processes, after a fit of force constants to given forces (3 atoms, 4,913 three-phonon q-points): 79 s on 16 vCPUs (AMD EPYC).", "Together these used 7.5 vCPU-hours."]}}